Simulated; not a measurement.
{"formula": "Rb6CdBr8", "space_group": "Fm-3m", "property": "electric field gradients and quadrupole couplings", "method": {"name": "r²SCAN+rVV10", "program": "dft", "known_error": "In our tests on 74 crystals, 83 quadrupole couplings of various elements lay typically 10% from the measured ones, and within 25% four times in five, though small ones can be far off."}, "notes": ["The gradients are for atoms at rest. Vzz is the tensor's principal value of largest size. A coupling is the size of eQVzz/h, for the isotope's tabulated quadrupole moment Q (Stone, IAEA, INDC(NDS)-0833, 2021). A site's number counts its element's sites in the structure's order.", "The remaining notes are on the crystal's structure and ground state.", "The gap of a halide in r²SCAN+rVV10 is typically 25 to 35% too narrow, by our tests."], "structure": {"cell": {"a": 13.507}, "sites": [["Rb", "24d", 0, 0.25, 0.25], ["Cd", "4a", 0, 0, 0], ["Br", "8c", 0.25, 0.25, 0.25], ["Br", "24e", 0.2091, 0, 0]], "relaxed_in": "r²SCAN+rVV10", "starting_structure": "a calculated one, made by putting other elements into a structure from the Materials Project or the Crystallography Open Database and relaxing it with the learned potential PET-OMat"}, "values": {"sites": {"Rb": {"Vzz_1e21_V_per_m2": 3.01, "asymmetry": 0.65, "isotope": "87Rb", "quadrupole_coupling_size_MHz": 9.73, "highest_NQR_line_MHz": 5.19}, "Cd": {"Vzz_1e21_V_per_m2": 0.0}, "Br1": {"Vzz_1e21_V_per_m2": 0.0}, "Br2": {"Vzz_1e21_V_per_m2": 13.1, "asymmetry": 0.0, "Vzz_axis": "along ⟨100⟩ (towards a neighbouring Cd)", "isotope": "79Br", "quadrupole_coupling_size_MHz": 97.7, "highest_NQR_line_MHz": 48.8}}}, "ground_state": {"method": "r²SCAN+rVV10", "program": "dft", "energy_above_hull_meV_per_atom": 37, "magnetic_order": "none"}, "notes_on_the_results": {"notes": ["By Löwdin's projections, Br2's p orbital along the axis of Vzz holds 1.86 electrons, and the two across it 1.94 each on average. These counts move charge from anions to cations, so they compare only between sites with like neighbours, and to about 0.03 electron. In our tests an imbalance of under 0.2 electron followed the gradient poorly."]}, "run_times": {"this_property": ["r²SCAN+rVV10 single point with electric field gradients (15 atoms, 4×4×4 k-mesh): 35 s on 4 vCPUs (Intel Xeon).", "r²SCAN+rVV10 single point (15 atoms, 4×4×4 k-mesh): 41 s on 4 vCPUs (Intel Xeon).", "Together these used 5.1 vCPU-minutes."]}}